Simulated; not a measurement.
{"formula": "Cu3WSe4", "space_group": "P-43m", "property": "optical response and colour of a metal", "method": {"name": "r²SCAN", "program": "dft", "known_error": "In our tests on 21 metals, its reflectance near 633 nm missed the measured one by 4 percentage points in the median, but by 19 to 28 in copper, TiN and AuAl₂, and in an earlier test by 38 in VN."}, "notes": ["The spectrum is that of independent particles, without local fields or spin–orbit coupling. The free electrons' damping isn't calculated, but taken as 0.1 eV. The transitions between bands are smeared by 0.1 eV, and their lifetimes, which would smooth peaks and dips, are left out.", "A reflectance is a flat surface's at normal incidence, and the colour is that of its mirror reflection in daylight. They and ε are means over polarisations. The film is free-standing and has that mean ε, and the sunlight is AM1.5G. The sphere is far smaller than the wavelength, and a value for a range is a mean over photon energy. The dip is the lowest clear local minimum from 390 to 750 nm, and its place is only rough.", "r²SCAN puts the filled d bands of Cu too high, so any transitions from them begin too low, in a true metal by some tenths of an eV. These are the figures of the magnetic order that is given, and can change much with that order. The plasma energy and colour can be far off if the moments are false.", "The lowest plasmon is taken as the first energy at which ε₁ rises through zero with an ε₂ under 2, or under 5 if that zero is sharp. The strongest peak of energy loss can lie far higher. Over 8 eV ε₁ often grazes zero, so the plasmon can be many eV wide, and another zero could have counted. Its energy hasn't been tested against measurement.", "The remaining notes are on the crystal's structure and ground state.", "The magnetic orders were compared without spin–orbit coupling, which is strong on W, and can change which is lowest.", "r²SCAN can give a metal moments that are too large, or that the real one lacks, and can choose the wrong order."], "caution": "The crystal's structure or ground state is in some doubt; see the notes after the results.", "structure": {"cell": {"a": 5.631}, "sites": [["Cu", "3c", 0, 0.5, 0.5], ["W", "1b", 0.5, 0.5, 0.5], ["Se", "4e", 0.2514, 0.2514, 0.2514]], "relaxed_in": "r²SCAN", "starting_structure": "a calculated one from the Alexandria database"}, "values": {"unscreened_plasma_energy_of_free_electrons_eV": 1.07, "lowest_plasmon_eV": 18.18, "interband_onset_eV": null, "reflectance_percent": {"450 nm": 38, "550 nm": 31, "633 nm": 32, "650 nm": 31}, "permittivity_at_633_nm": {"ε1": 13, "ε2": 2.7}, "dip_in_reflectance": {"wavelength_nm": 400, "reflectance_percent": 29}, "interband_ε2": {"0.5 eV": 8.4, "0.75 eV": 1.5, "1 eV": 0.99, "1.25 eV": 0.09, "1.5 eV": 0.01, "2 eV": 3.6, "3 eV": 7.6, "5 eV": 4.0}, "colour_CIELAB": {"L*": 64, "a*": 0, "b*": -6, "C*": 6}, "sunlight_absorbed_by_an_opaque_piece_percent": 72, "daylight_through_a_10_nm_film_percent": 52, "absorption_of_a_small_sphere_in_water_um2_per_um3": {"400 to 700 nm": 8.2, "700 to 1350 nm": 0.55}, "mean_interband_ε2_from_800_to_2500_nm": 1.4}, "ground_state": {"method": "r²SCAN", "program": "dft", "energy_above_hull_meV_per_atom": 76, "magnetic_order": "ferromagnetic", "kind_of_order_is_decided_in_this_method": false}, "notes_on_the_results": {"notes": ["The mean ε₁ first rises through zero at 0.70 eV, but with an ε₂ of 2.4 that is too damped to count as a plasmon. With such a loss a zero counts only if its width is under a fifth of its energy, and this one's width is 0.16 eV, which depends on the assumed damping. The lowest zero that is sharp, or has little loss, is the plasmon at 18.18 eV.", "Up to 8 eV, the mean ε₂ of the transitions between bands has local peaks of 11 at 2.7 eV, 11 at 3.4 eV, 7.4 at 6.0 eV and 7.7 at 7.5 eV. It is already over 1 at 0.3 eV, the lowest energy that is looked at, so no onset is given. But it falls under 1 higher up. Counting only energies below 5 eV, it stays there longest from 1.00 eV, and that stretch ends at 1.82 eV. A clear window, in which it stays under 1 just above the plasmon, is looked for only where the plasmon lies under 5 eV.", "Between 0.5 and 5 eV, a small sphere of it in water absorbs with its most prominent peak at 4.48 eV, where its cross-section for each volume is 40 μm² per μm³ and ε is 2.4 + 4.9i. The sphere's plasmon needs ε₁ near −3.5 and a small ε₂.", "The remaining notes are on the crystal's structure and ground state.", "The magnetic order is undecided, since the lowest states are too close to rank with confidence."]}, "run_times": {"this_property": ["r²SCAN single point with independent-particle optics (8 atoms, 500 k-points, 125 bands, k·p interpolation between the k-points, spin-polarised): 3.6 min on 4 vCPUs (AMD EPYC)."]}}